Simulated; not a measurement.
{"formula": "BeO", "space_group": "P6_3mc", "property": "relaxed structure and ground state", "method": {"name": "PBE+D3", "program": "dft", "in_general": "The crystal is relaxed with density functional theory in a plane-wave PAW code, using PBE+D3, with spin. That is PBE, a GGA functional, with the D3(BJ) correction for dispersion forces. DFT starts from a learned potential's guess (PET-MAD or PET-OMat) where that lies near the starting structure, and from the starting structure too where the guess goes far. A few collinear magnetic orders are tried wherever a moment survives, and the relaxation keeps the starting symmetry unless such an order lowers it. All this is at 0 K, for perfectly ordered crystals, without zero-point energy, spin–orbit coupling or a Hubbard U."}, "values": {"volume_Å3_per_atom": 6.85, "density_g_per_cm3": 3.03, "formation_energy_eV_per_atom": -2.765, "band_gap_eV": 7.7, "least_direct_gap_eV": 7.7, "magnetic_order": "none"}, "structure": {"cell": {"a": 2.69, "c": 4.37}, "sites": [["Be", "2b", "1/3", "2/3", 0], ["O", "2b", "1/3", "2/3", 0.3777]], "relaxed_in": "PBE+D3", "starting_structure": "a measured one from the Crystallography Open Database", "before_relaxation": {"space_group": "P6_3mc", "cell": {"a": 2.698, "c": 4.38}, "sites": [["Be", "2b", "1/3", "2/3", 0], ["O", "2b", "1/3", "2/3", 0.378]]}}, "measured": ["Measured at an unlisted temperature: a = 2.698 Å and c = 4.380 Å (Wyckoff, Crystal Structures, volume 1, 1963; COD 9008861). The relaxed volume is 0.8% smaller. In the measured cell, the relaxed fractional coordinates put every atom within 0.01 Å of its measured place."], "notes_on_the_results": {"notes": ["Relaxed BeO: space group P6_3mc, 4 atoms in the primitive cell, 6.85 Å³ per atom, 3.03 g/cm³", "Neighbours: Be has 4 O (3 at 1.64 and 1 at 1.65 Å) [BeO₄ tetrahedron]. O has 4 Be (3 at 1.64 and 1 at 1.65 Å). The shortest Be–Be distance is 2.68 Å.", "Formation energy: −2.765 eV per atom, from hcp Be (space group P6_3/mmc) and O₂ molecules.", "Magnetism: no moments survive from a start with parallel spins.", "Band gap (PBE+D3): 7.70 eV, direct, at Γ."]}, "run_times": {"this_calculation": ["PBE+D3 single point, 2 runs (4 atoms): 1 s (486 k-points, spin-polarised) and 1 s (1,764 k-points) on 4 vCPUs.", "PBE+D3 relaxation (4 atoms, 486 k-points, 5 steps): 2 s on 4 vCPUs (AMD EPYC).", "PBE+D3 single point with band energies, 2 runs (4 atoms, 486 k-points): 1 s (bands at 3 k-points) and 2 s (bands at 174 k-points) on 4 vCPUs.", "s-dftd3, D3 dispersion energies at several volumes (4 atoms): 1 s on 4 vCPUs (AMD EPYC).", "Together these used 32 vCPU-seconds."]}}